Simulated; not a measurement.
{"formula": "BaMgGaGe2", "space_group": "I-4m2", "property": "Bader charges", "method": {"name": "r²SCAN, with Bader's analysis of the density", "program": "our DFT code", "known_error": "In our tests on over 100 crystals, our DFT code's and VASP's mean charges of an element differed by 0.01 e in the median, and by about 0.3 e at most, in perchlorates, where our DFT code's match a calculation with all the electrons."}, "notes": ["A Bader charge is not an oxidation state: in a salt it's usually smaller, and in an alloy it also counts how the atoms share the space.", "Our own script averages the atoms' charges, and gives any maximum of the density on a bond between two like atoms of a non-metal or metalloid to those atoms.", "Electrons between the atoms, as in an electride, count as an atom's unless the density has a maximum there."], "values": {"mean_charges_e": {"Ba": 1.24, "Mg": 1.54, "Ga": -0.19, "Ge": -1.29}, "mean_basin_volumes_Å3": {"Ba": 27.1, "Mg": 6.9, "Ga": 22.9, "Ge": 31.3}}, "structure": {"cell": {"a": 4.444, "c": 12.111}, "sites": [["Ba", "2a", 0, 0, 0], ["Mg", "2c", 0, 0.5, 0.25], ["Ga", "2d", 0, 0.5, 0.75], ["Ge", "4e", 0, 0, 0.3797]], "relaxed_in": "r²SCAN", "starting_structure": "a calculated one from the Alexandria database"}, "ground_state": {"method": "r²SCAN", "program": "our DFT code", "energy_above_hull_meV_per_atom": 50, "magnetic_order": "none"}, "run_times": {"this_property": ["Our DFT code, r²SCAN single point with Bader charges (5 atoms, 800 k-points): 20 s on 4 vCPUs (AMD EPYC)."]}}